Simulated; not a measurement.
{"formula": "ThN", "space_group": "Fm-3m", "property": "relaxed structure and ground state", "method": {"name": "B3LYP", "program": "dft", "in_general": "The crystal is relaxed with density functional theory in a plane-wave PAW code, using B3LYP, a hybrid functional that was fitted to molecules, with a fifth of exact exchange, with spin. DFT starts from a learned potential's guess (PET-MAD or PET-OMat) where that lies near the starting structure, and from the starting structure too where the guess goes far. A few collinear magnetic orders are tried wherever a moment survives, and the relaxation keeps the starting symmetry unless such an order lowers it. All this is at 0 K, for perfectly ordered crystals, without zero-point energy, spin–orbit coupling, a Hubbard U or long-range dispersion forces. Here r²SCAN relaxes each crystal first and searches its magnetic orders. B3LYP then relaxes it again on a coarser k-mesh, and its energy is corrected to the usual mesh by the change that r²SCAN shows between the two. In HSE06, where we tested it, that leaves an error of about 2 meV per atom in an insulator, and up to 20 in a metal. Where both functionals give a crystal no moments and a gap of over 0.15 eV, and r²SCAN shows that the coarser mesh displaces its structure, that is corrected in the same way."}, "notes": ["Thorium has no stable isotope, so this crystal is radioactive.", "B3LYP began from r²SCAN's result, and ran on a coarser k-mesh. Its energy is corrected to the usual mesh by the change that r²SCAN shows between the two, which in a metal leaves it uncertain by 5 to 20 meV per atom."], "structure": {"cell": {"a": 5.205}, "sites": [["Th", "4a", 0, 0, 0], ["N", "4b", 0.5, 0.5, 0.5]], "relaxed_in": "B3LYP", "starting_structure": "a measured one from the Crystallography Open Database", "before_relaxation": {"space_group": "Fm-3m", "cell": {"a": 5.15}, "sites": [["Th", "4a", 0, 0, 0], ["N", "4b", 0.5, 0.5, 0.5]]}}, "values": {"volume_Å3_per_atom": 17.63, "density_g_per_cm3": 11.59, "formation_energy_eV_per_atom": -1.625, "band_gap_eV": 0.0, "magnetic_order": "none"}, "measured": ["Measured at an unlisted temperature: a = 5.150 Å (Holleck and Smailos, Journal of Nuclear Materials 91, 237, 1980; COD 1538279). The relaxed volume is 3.2% larger."], "notes_on_the_results": {"notes": ["Relaxed ThN: space group Fm-3m, 2 atoms in the primitive cell, 17.63 Å³ per atom, 11.59 g/cm³", "Neighbours: Th has 6 N at 2.60 Å and 12 Th at 3.68 Å [ThN₆ octahedron]. N has 6 Th at 2.60 Å.", "Formation energy: −1.625 eV per atom, from fcc Th (space group Fm-3m) and N₂ molecules.", "Magnetism: no moments. No lower state with moments came from a search in r²SCAN.", "r²SCAN had relaxed the crystal to 17.27 Å³ per atom.", "Band gap (B3LYP): none, so it is a metal."]}, "run_times": {"this_calculation": ["r²SCAN single point, 6 runs (2 atoms): from 3 s (11×11×11 k-mesh) to 7 s (12×12×12 k-mesh, light settings) on 4 vCPUs, summing to 31 s.", "r²SCAN relaxation, 2 runs (2 atoms): 5 s (14×14×14 k-mesh, 5 steps) and 16 s (18×18×18 k-mesh, 4 steps) on 4 vCPUs (Intel Xeon).", "B3LYP relaxation (2 atoms, 11×11×11 k-mesh, 5 steps): 2.1 min on 16 vCPUs (Intel Xeon).", "Together these used 38 vCPU-minutes."]}}